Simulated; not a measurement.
{"formula": "Sr4Te3", "space_group": "R-3m", "property": "band gap", "method": {"name": "HSE06, without phonons or spin–orbit coupling, but for the values that name the coupling", "program": "dft", "known_error": "In our tests HSE06 closed several narrow gaps, of up to 0.3 eV, and an optical one of 0.75 eV. A zero can also be false where the real crystal has a lower symmetry."}, "notes": ["The calculation keeps the crystal's symmetry, so it could miss a gap that needs orbitals or charges to order, or atoms to pair."], "structure": {"cell": {"a": 4.645, "c": 45.775}, "sites": [["Sr", "6c", 0, 0, 0.1282], ["Sr", "6c", 0, 0, 0.3757], ["Te", "3a", 0, 0, 0], ["Te", "6c", 0, 0, 0.248]], "relaxed_in": "r²SCAN+rVV10", "starting_structure": "a calculated one from the Alexandria database"}, "values": {"band_gap_eV": 0.0, "band_gap_with_spin_orbit_eV": 0.0}, "ground_state": {"method": "r²SCAN+rVV10", "program": "dft", "energy_above_hull_meV_per_atom": 56, "band_gap_eV": 0.0, "band_gap_with_spin_orbit_eV": 0.0, "magnetic_order": "none"}, "notes_on_the_results": {"notes": ["The valence and conduction bands overlap, by at least 0.18 eV.", "When HSE06 is made self-consistent with spin–orbit coupling, any gap is still under 0.05 eV."]}, "run_times": {"this_property": ["HSE06 single point with band energies (7 atoms, 64 k-points, bands at 6 k-points): 53 s on 16 vCPUs (Intel Xeon).", "HSE06+SOC single point with band energies (7 atoms, 64 k-points, bands at 2 k-points): 1.8 min on 32 vCPUs (AMD EPYC).", "Together these used 70 vCPU-minutes."]}}